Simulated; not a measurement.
{"formula": "Sr2AmO4", "space_group": "Pbam", "property": "effective masses", "method": {"name": "r²SCAN without spin–orbit coupling or phonons, as the bare bands' conductivity masses, averaged over each edge's carriers at 300 K", "program": "The DFT code and BoltzTraP2 26.3.1"}, "notes": ["A carrier's mass is the harmonic mean over directions.", "The distance to the next band is the least at one k-point, among the states within 0.1 eV of the edge.", "The moments are held in their order, which a real crystal may have lost at 300 K. Another order, even of nearly the same energy, can halve or double a heavy mass.", "Values are capped at 50 mₑ. A heavier mass is only rough, and the interpolation's noise can make it far too light.", "In reality an actinide's 5f bands are much changed by spin–orbit coupling and by correlation, which are left out, so the figures for any edge that is made of them are only a rough guide.", "The remaining notes are on the crystal's structure and ground state.", "Nearly all the compounds of Am from which the hull is built are copies of like elements' compounds, so a missing competing phase is likelier than usual.", "A partly filled 5f shell has several states in r²SCAN, and a calculation can end in one that is up to 0.1 eV per atom above the lowest, with another gap and another ranking of the magnetic orders. In our tests against measurement, r²SCAN bound trivalent americium too weakly, by about 0.8 eV for each Am atom, and tetravalent by 0.4. So it can make americium divalent where it really isn't.", "r²SCAN puts the filled 5f levels of americium too high and the empty ones too low, so the real gap may be much wider than r²SCAN's, as it was by 1.5 to 2 eV in our tests of three dioxides.", "With spin–orbit coupling a gap in r²SCAN is usually too narrow, so it needn't be nearer the real one than the gap without.", "r²SCAN can choose the wrong magnetic order, or give one to a crystal that really has none."], "caution": "Some of these results are doubtful; see the notes after them.", "structure": {"cell": {"a": 6.102, "b": 10.221, "c": 3.609}, "sites": [["Sr", "4g", 0.0658, 0.3201, 0], ["Am", "2b", 0, 0, 0.5], ["O", "4g", 0.2221, 0.0459, 0], ["O", "4h", 0.141, 0.8072, 0.5]], "relaxed_in": "r²SCAN", "starting_structure": "a guess, made by putting other elements into another crystal's structure, with its cell estimated from like compounds, by learned potentials and a fit to DFT's volumes"}, "values": {"electron_mass_mₑ": 4.1, "electron_masses_by_direction_mₑ": {"along c": 1.9, "along a": 6.0, "along b": 36}, "electron_density_of_states_mass_mₑ": 6.7, "effective_density_of_conduction_states_at_300_K_per_cm3": 4.3e+20, "distance_to_the_next_conduction_band_of_its_spin_eV": 0.0, "hole_mass_mₑ": 5.7, "hole_masses_by_direction_mₑ": {"along c": 2.1, "along b": 20, "along a": "over 50"}, "hole_density_of_states_mass_mₑ": 9.2, "effective_density_of_valence_states_at_300_K_per_cm3": 7e+20, "distance_to_the_next_valence_band_of_its_spin_eV": 0.0}, "ground_state": {"method": "r²SCAN", "program": "dft", "energy_above_hull_meV_per_atom": 0, "magnetic_order": "antiferromagnetic"}, "notes_on_the_results": {"notes": ["Two bands of one spin meet at the conduction bottom, to within 5 meV.", "Holes: 2.11 mₑ along c, 19.8 along b and 210 along a, with a harmonic mean of 5.66. Their density-of-states mass, with all bands and valleys, is 9.24 mₑ. At the edge's own wavevector, the next band of its spin lies 0.09 eV lower. Among the states within 0.1 eV of the edge, that vertical distance falls to zero.", "The gap of these bands, 0.89 eV, is well under HSE06's, 2.80, so their edges may be other states than the real ones, or have other shapes.", "The magnetic cell is twice as large as the crystal's primitive cell. That folds the bands, so the next band can be the same one, brought from another wavevector.", "The remaining notes are on the crystal's structure and ground state.", "The ground state's moments on americium are the spins alone, without the orbital moments that spin–orbit coupling brings. The real moments on americium, and their order, may be quite different, or they may vanish."], "on_the_method": {"known_error": "We have no test on magnets or on bands as narrow as its electrons' and holes', whose masses depend strongly on the functional, and whose real carriers often hop as small polarons."}}, "run_times": {"this_property": ["r²SCAN single point with band energies, 6 runs (28 atoms, 192 k-points, spin-polarised): from 75 s (bands at 1 k-point) to 13 min (bands at 320 k-points) on 16 vCPUs, summing to 33 min.", "BoltzTraP2, band interpolation and Boltzmann transport (28 atoms, 12 bands, 217 irreducible k-points): 4 s on 4 vCPUs (AMD EPYC).", "Together these used 8.8 vCPU-hours."]}}